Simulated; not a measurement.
{"formula": "Y12Co5Ge", "space_group": "Immm", "property": "relaxed structure and formation energy", "method": {"name": "r²SCAN", "program": "dft", "known_error": "On magnetic metals in our tests, it missed measured formation enthalpies by 0.08 eV per atom and volumes by 2% on average. Its competing phases and elements may have used any of our builds. Put on one zero, their energies agreed within 0.13 meV per atom in nine of ten, but about one magnetic run in fifty ended in another state."}, "notes": ["A learned potential took the relaxation's first steps, and DFT finished it. No distortion of lower symmetry was looked for, except any that an order of spins or orbitals brings, so the crystal may be unstable against one.", "The hull is built from a list of measured and predicted phases of these elements, in the same method. Most of those were relaxed by a learned potential and then loosely by DFT, which in a few left the potential's cell as it was.", "In our tests the cohesive energies of 22 transition metals missed by 0.4 eV per atom on average, and a compound carries its elements' errors in proportion.", "The states at the Fermi level are averaged over about 0.1 eV.", "A label such as Y1 counts that element's sites, in the structure's order.", "The formation energy is relative to hcp Y (ferromagnetic in r²SCAN, unlike the real metal; the moments lower that metal by about 40 meV per Y atom), ferromagnetic fcc Co (lower in r²SCAN than its usual form) and diamond Ge.", "Our list of phases has no other structure of this formula, so none was compared.", "r²SCAN puts the magnetic metals Cr, Fe and Co too low in energy beside many of their compounds, so one that has been made can seem unstable, most of all where that element is among its competing phases. In our tests, the formation energies of CoSb, Co₂P, Zr₂Co, HfCo₂, FeGe, FeSi and Cr₃Si lay about 0.1 to 0.2 eV per atom above measured ones, but those of Pt's alloys with Cr or Fe (CrPt₃, FePt, FePt₃ and Fe₃Pt) lay about as far below.", "r²SCAN can give a metal moments that are too large, or that the real one lacks, and can choose the wrong order."], "values": {"formation_energy_eV_per_atom": -0.178, "energy_above_hull_meV_per_atom": 24, "cohesive_energy_eV_per_atom": 4.45, "band_gap_eV": 0.0, "states_at_fermi_level_per_eV_per_atom": 0.49, "unenhanced_sommerfeld_coefficient_mJ_per_K2_per_mol_of_atoms": 1.15, "density_g_per_cm3": 5.44, "volume_Å3_per_atom": 24.33, "magnetic_order": "antiferromagnetic", "kind_of_order_is_decided_in_this_method": true, "net_moment_μB_per_formula_unit": 0.0, "dimensions_of_bonding": 3, "is_polar": false, "nearest_neighbours_Å": {"Co–Co": 2.16, "Y–Co": 2.76, "Y–Ge": 3.33}, "neighbours": {"Y1": "3 Co (1 at 2.77, 1 at 2.84 and 1 at 3.34 Å, the nearest two 81° apart), 1 Ge at 3.33 Å and 8 Y at 3.44 to 3.60 Å", "Y2": "3 Co (1 at 2.76 and 2 at 2.83 Å), 1 Ge at 3.35 Å and 9 Y at 3.47 to 3.61 Å", "Y3": "4 Co (2 at 2.87, 1 at 3.20 and 1 at 3.29 Å), 9 Y at 3.44 to 3.61 Å and 1 Ge at 3.63 Å", "Co1": "8 Y (4 at 2.84 and 4 at 3.20 Å)", "Co2 and Co3": "1 Co at 2.16 to 2.26 Å and 8 Y (6 at 2.76 to 2.87 and 2 at 3.29 to 3.34 Å)", "Ge": "12 Y (4 at 3.33, 4 at 3.35 and 4 at 3.63 Å) [icosahedron]"}, "lowest_mixture_of_other_formulas": [{"formula": "YCo", "space_group": "R-3m", "share_of_atoms": 0.556, "formation_energy_eV_per_atom": -0.116, "structure_is_from": "the Materials Project"}, {"formula": "Y", "share_of_atoms": 0.296}, {"formula": "Y5Ge3", "space_group": "P6_3/mcm", "share_of_atoms": 0.148, "formation_energy_eV_per_atom": -0.927, "structure_is_from": "the Materials Project"}], "energy_above_that_mixture_meV_per_atom": 24}, "structure": {"cell": {"a": 9.414, "b": 9.517, "c": 9.776}, "sites": [["Y", "8l", 0, 0.1961, 0.2183], ["Y", "8m", 0.3003, 0, 0.3167], ["Y", "8n", 0.2862, 0.1823, 0], ["Co", "2a", 0, 0, 0], ["Co", "4g", 0, 0.381, 0], ["Co", "4j", 0.5, 0, 0.1104], ["Ge", "2c", 0.5, 0.5, 0]], "relaxed_in": "r²SCAN", "before_relaxation": {"source": "a guess, made by putting other elements into a known structure and scaling its cell", "space_group": "Immm", "cell": {"a": 9.353, "b": 9.387, "c": 9.8}, "sites": [["Y", "8l", 0, 0.1938, 0.2066], ["Y", "8m", 0.306, 0, 0.3125], ["Y", "8n", 0.2915, 0.1854, 0], ["Co", "2a", 0, 0, 0], ["Co", "4g", 0, 0.3809, 0], ["Co", "4j", 0.5, 0, 0.1108], ["Ge", "2c", 0.5, 0.5, 0]]}}, "run_times": {"relaxation_and_ground_state": ["The learned potential PET-OMat, first guess at the structure, which DFT may not use (18 atoms): 8 s on 4 vCPUs (Intel Xeon).", "r²SCAN single point, 2 runs (18 atoms): 38 s (96 k-points, light settings) and 50 s (3×3×3 k-mesh, spin-polarised) on 4 vCPUs (Intel Xeon).", "r²SCAN single point, 22 runs (spin-polarised): from 19 s (18 atoms, 96 k-points, light settings) to 1.8 min (36 atoms, 64 k-points, light settings) on 16 vCPUs (Intel Xeon), summing to 21 min.", "r²SCAN relaxation, 2 runs (18 atoms, 96 k-points, spin-polarised): 64 s (4 steps) and 75 s (6 steps) on 16 vCPUs (Intel Xeon).", "r²SCAN single point, 5 runs (36 atoms, spin-polarised, light settings): from 2.6 min (48 k-points) to 4.9 min (64 k-points) on 16 vCPUs (Intel Xeon), summing to 18 min.", "r²SCAN single point with band energies (36 atoms, 108 k-points, bands at 84 k-points, spin-polarised): 2.5 min on 16 vCPUs (Intel Xeon).", "Together these used 12 vCPU-hours."]}}